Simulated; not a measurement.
{"formula": "Hf5Ga3", "space_group": "P6_3/mcm", "property": "core-level shift in X-ray photoemission", "of": {"line": "Hf 4f", "reference": "hafnium, in space group 194"}, "method": {"name": "r²SCAN without spin–orbit coupling, with a core electron lifted to the Fermi level on one atom in a supercell of 96 atoms, and the valence electrons relaxed (ΔSCF). Our own script subtracts the reference crystal's result", "program": "VASP 6.6.1", "known_error": "Our only tests on magnets were ten lines of Fe, Co, Ni, NiO, Co₃Sn₂S₂, CuBi₂O₄ and VN (to which r²SCAN gives moments), of which divalent Cu's lay 1.5 eV below the measured one, and the others from 0.7 below to 0.4 above, while in ionic oxides without moments most lines were about 1 eV too high."}, "notes": ["The sites of Hf are numbered as the structure lists them, and a value without a site is the mean over its atoms.", "A positive shift is a higher binding energy than the reference's. The initial-state part is from the level's depth in the ground state, and the screening part is positive where the hole is screened less well than in the reference. Satellites, vibrations and surfaces are left out.", "The level's depth is from the crystal's own cell, and the screening part from two runs of the supercell with the same settings, with the hole and without. There the hole's atom is a species of its own, and the others may have softer PAW files.", "The reference was calculated at its measured structure."], "caution": "The crystal's structure or ground state is in some doubt; see the notes after the results.", "values": {"binding_energy_from_the_fermi_level_eV": 14.06, "binding_energy_shift_eV": -0.14, "initial_state_part_eV": -0.12, "screening_part_eV": -0.02, "binding_energy_from_the_fermi_level_by_site_eV": {"Hf1": 13.73, "Hf2": 14.28}, "binding_energy_shift_by_site_eV": {"Hf1": -0.47, "Hf2": 0.08}, "initial_state_part_by_site_eV": {"Hf1": -0.41, "Hf2": 0.08}, "screening_part_by_site_eV": {"Hf1": -0.06, "Hf2": 0.0}, "counted_from": "the Fermi level", "reference_counted_from": "the Fermi level"}, "structure": {"cell": {"a": 7.961, "c": 5.678}, "sites": [["Hf", "4d", "1/3", "2/3", 0], ["Hf", "6g", 0.2427, 0, 0.25], ["Ga", "6g", 0.6075, 0, 0.25]], "relaxed_in": "r²SCAN", "starting_structure": "a measured one from the Crystallography Open Database"}, "ground_state": {"method": "r²SCAN", "program": "our DFT code", "energy_above_hull_meV_per_atom": 0, "magnetic_order": "ferromagnetic", "kind_of_order_is_decided_in_this_method": false}, "notes_on_the_results": {"notes": ["The spins were started in the crystal's ferromagnetic order. The reference, hafnium, is calculated with no moments allowed, so any shift includes what the moments themselves do.", "The remaining notes are on the crystal's structure and ground state.", "Learned potentials relaxed some other structures of this formula and put them higher, and DFT didn't calculate them, so one may still be lower.", "The magnetic order is undecided, since the lowest states are too close to rank with confidence. DFT often gives a metal weak moments that the real one lacks, so this one's may not be real.", "The moments vanish in a run with spin–orbit coupling, so the magnetic order that is given may exist only without it."]}, "run_times": {"this_property": ["VASP, r²SCAN ground state with its core levels, 2 runs: 29 s (2 atoms, 5,733 k-points) and 17 min (16 atoms, 441 k-points, spin-polarised) on 16 vCPUs (AMD EPYC).", "VASP, r²SCAN ΔSCF core-level binding energy from a ground state and a core-hole run, 3 runs: from 8.0 min (36 atoms, 48 k-points) to 67 min (96 atoms, 3×3×3 k-mesh, spin-polarised) on 16 vCPUs (AMD EPYC), summing to 2.0 h.", "Together these used 36 vCPU-hours.", "Its runs, timed or not, include those on its reference."]}}